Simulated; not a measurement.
{"formula": "Ac2ReO6", "space_group": "P2_1/c", "property": "magnetic ground state among collinear orders", "method": {"name": "r²SCAN", "program": "dft", "known_error": "On insulators without a U in our tests, it told rightly whether a magnet has a net moment or is an antiferromagnet in 124 of 135, missed measured ordered moments by 0.4 μB on average, and gave an order to 9 of 22 that really have none."}, "notes": ["The moments are spins alone, and a site's is that within a sphere whose radius is about 0.4 of its atom's shortest bond. That holds only a third to three quarters of a 4d or 5d ion's spin.", "A label such as O1 counts that element's sites, in the structure's order.", "The values with spin–orbit coupling rest on a further run, with no atom moved and the spins started along c. All the others leave it out.", "The magnetic orders were compared without spin–orbit coupling, which is strong on Re, and can change which is lowest."], "caution": "Some of these results are doubtful; see the notes after them.", "values": {"magnetic_order": "antiferromagnetic", "kind_of_order_is_decided_in_this_method": false, "net_moment_μB_per_formula_unit": 0.0, "site_moments_μB": {"Re": [0.4, -0.4], "O1": [0.06, -0.06], "O3": [0.05, -0.05]}, "with_spin_orbit": {"sizes_of_spin_moments_μB": {"Re": 0.38}}, "without_it_on_the_same_k_points": {"sizes_of_spin_moments_μB": {"Re": 0.4}}, "list_of_orders": [{"order": "the ground state's order (spins opposed in all of the Re–Re pairs at 5.65 Å, all at 5.68 Å and none at 6.45 Å)", "energy_meV_per_magnetic_atom": -0.6}, {"order": "parallel spins", "energy_meV_per_magnetic_atom": 0}, {"order": "spins opposed in half of the Re–Re pairs at 5.65 Å, none at 5.68 Å and none at 6.45 Å", "energy_meV_per_magnetic_atom": 1.6}, {"order": "spins opposed in half of the Re–Re pairs at 5.65 Å, all at 5.68 Å and none at 6.45 Å", "energy_meV_per_magnetic_atom": 2.4}]}, "structure": {"cell": {"a": 5.68, "b": 6.449, "c": 9.288, "beta": 121.58}, "sites": [["Ac", "4e", 0.2816, 0.0897, 0.7501], ["Re", "2a", 0, 0, 0], ["O", "4e", 0.1116, 0.048, 0.2331], ["O", "4e", 0.1901, 0.7458, 0.0629], ["O", "4e", 0.3362, 0.1428, 0.0462]], "relaxed_in": "r²SCAN", "starting_structure": "a calculated one from the Open Quantum Materials Database"}, "ground_state": {"method": "r²SCAN", "program": "dft", "energy_above_hull_meV_per_atom": 67}, "notes_on_the_results": {"notes": ["By their coarse meshes of k-points, the list's energies can be several meV off.", "The magnetic order is undecided, since the lowest states are too close to rank with confidence. One of them has a net moment of 1.0 μB per formula unit, and the values are for another. Spins are opposed in all of the Re–Re pairs at 5.65 Å and in all at 5.68 Å. The spins form alternating (1 0 −2) layers, 4.4 Å apart.", "This is the lowest state found from ten collinear starts. The list's distances and energies, per Re, are from rougher runs with fewer k-points, on the structure relaxed from parallel spins. With the full k-points, and relaxed only where that promised a gain, this state lies 0.6 meV per Re below parallel spins. Relaxing this order promised next to no gain, so its structure is the one to which the parallel start relaxed. The gap depends on the order: in r²SCAN and on the same k-points, another state, with a net moment of 1.0 μB per formula unit, has a gap that is 0.18 eV narrower. The list leaves out further states, from +3.1 up.", "Without a U, the gap in r²SCAN of a compound with moments on an open d shell can be several times too narrow."]}}